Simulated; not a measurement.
{"formula": "C8H2Cu2N12O", "space_group": "C2/c", "property": "band gap and magnetic moments under pressure", "method": {"name": "r²SCAN+rVV10, from cells of slightly less and more volume with the shape and atoms relaxed, at 0 K", "program": "dft", "known_error": "In our tests of r²SCAN on nine mostly stiff crystals without moments, the gap's dE/d ln V was on average 1.0 eV from the measured one and its dE/dP 7 meV per GPa, though a soft crystal's error per GPa can be many times that, and those tests say nothing of a magnet's slopes."}, "notes": ["The remaining notes are on the crystal's structure and ground state.", "Without a U, the gap in r²SCAN+rVV10 of a compound with moments on an open d shell can be several times too narrow.", "r²SCAN+rVV10 can choose the wrong magnetic order, or give one to a crystal that really has none."], "caution": "The crystal's structure or ground state is in some doubt; see the notes after the results.", "values": {"gap_slope_with_pressure_meV_per_GPa": -170, "gap_slope_with_log_volume_eV": 4.19, "least_direct_gap_slope_with_log_volume_eV": 4.19, "log_moment_slope_with_log_volume": 0.15, "hydrostatic_bulk_modulus_GPa": 24.7}, "structure": {"cell": {"a": 21.516, "b": 6.778, "c": 8.756, "beta": 99.92}, "sites": [["Cu", "4a", 0, 0, 0], ["Cu", "4c", 0.25, 0.25, 0], ["C", "8f", 0.0602, 0.3703, 0.1703], ["C", "8f", 0.1306, 0.4531, 0.8487], ["C", "8f", 0.1342, 0.0918, 0.4602], ["C", "8f", 0.2076, 0.1512, 0.3053], ["O", "4e", 0, 0.8665, 0.25], ["N", "8f", 0.0372, 0.2452, 0.0887], ["N", "8f", 0.0784, 0.4786, 0.7552], ["N", "8f", 0.0873, 0.1058, 0.5101], ["N", "8f", 0.1741, 0.4112, 0.9421], ["N", "8f", 0.1882, 0.0641, 0.4193], ["N", "8f", 0.2313, 0.2215, 0.2083], ["H", "8f", 0.0349, 0.2252, 0.7502]], "relaxed_in": "r²SCAN+rVV10", "starting_structure": "a measured one from the Crystallography Open Database"}, "ground_state": {"method": "r²SCAN+rVV10", "program": "dft", "energy_above_hull_meV_per_atom": 391, "band_gap_eV": 1.05, "magnetic_order": "ferromagnetic", "kind_of_order_is_decided_in_this_method": false}, "notes_on_the_results": {"notes": ["With 2% less and more volume (steps of 0.02 in ln V), and the shape and atoms relaxed, in the same magnetic order, the pressure changes by +0.52 and −0.46 GPa, which is a bulk modulus of 24.7 GPa. Each 1% of volume changes a by 0.09%, b by 0.56% and c by 0.38%, and the angles too.", "The r²SCAN+rVV10 gap changes by −84 meV when squeezed and by +84 meV when stretched, so dE/d ln V is 4.19 eV and dE/dP is −169.7 meV per GPa.", "The gap stays direct, so the least direct gap has nearly the same slope.", "The integral of the spin density's size, which is 0.09 μB per atom, changes by −0.30% when squeezed and by +0.28% when stretched, so d ln m/d ln V is 0.15. The net moment doesn't change.", "The remaining notes are on the crystal's structure and ground state.", "The magnetic order is undecided, since the lowest states are too close to rank with confidence.", "The gap depends on the order: in r²SCAN+rVV10 and on the same k-points, another state, with opposed spins and no net moment, has a gap that is 0.18 eV wider."]}, "run_times": {"this_property": ["r²SCAN+rVV10 relaxation in a fixed cell, 9 runs (50 atoms, 72 k-points, spin-polarised): from 75 s (4 steps) to 2.3 min (6 steps) on 16 vCPUs (AMD EPYC), summing to 15 min.", "r²SCAN+rVV10 single point with band energies, 3 runs (50 atoms, 72 k-points, bands at 28 k-points, spin-polarised): 46 to 54 s each on 16 vCPUs (AMD EPYC), summing to 2.5 min.", "Together these used 4.7 vCPU-hours."]}}